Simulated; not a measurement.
{"material": "amorphous Ga₁O₀.₉₁N₀.₃₉ on 4H-SiC", "family": "amorphous insulators on GaN and silicon carbide", "design": {"channel": "4H-SiC", "host": "Ga", "guest": null, "share": 0.4, "nitrogen": 0.3}, "what": "one periodic stack of amorphous Ga₁O₀.₉₁N₀.₃₉ and 4H-SiC(0001), with two interfaces", "formula": "Ga54C120H24N24O57Si120", "method": "Quenched from the melt with the learned potential PET-MAD, and partly relaxed in r²SCAN with the channel's inner planes held. The barriers use this stack's line-up, HSE06 edges for the channel, and dielectric-dependent PBE0 edges for the vibrating glass. The channel is two mirrored halves, whose backs are capped with hydrogen and face each other across a gap.", "check_against_measurements": {"summary": "Barriers for holes were compared with 18 photoemission values from three groups, mostly of simple oxides on GaN. A change of insulator within one group's values was 0.63 eV off, against 1.03 eV for predicting no change, but among the metal oxides alone it was hardly better than predicting no change. Barriers for electrons failed the same check (1.6 eV off, no better than no change), and oxynitrides, the interface's own dipole and the other properties are unchecked.", "properties": {"barrier for holes": {"bar": "missed, with an error in a change of 0.63 eV, where 0.5 was allowed and predicting no change gives 1.03", "least_change_taken_as_resolved": "0.65 eV"}}, "failed": {"barrier for electrons": "an error in a change of 1.63 eV, against a bar of 0.50 and 1.60 for predicting no change"}}, "known_limit": "Against 12 measured cases on GaN and SiC, ten of this method's conduction edges were within about 0.8 eV, as often high as low. MgO's was about 3 eV too low, and that of an oxide of Al and Ti 1.5 eV too high. So a change in the barrier for electrons between insulators was no better than predicting none.", "caveats": ["By our own rule, a cell is partly crystallised if its cations' strongest Bragg peak is over half a perfect crystal's. Glassy ones have 0.15 to 0.4 of it, and some lie between.", "The hybrid's gaps of these glasses can miss those of real films by about 2 eV either way. Silica's is 9.9 eV against a measured 8.9 (Afanas'ev and Stesmans, 2000), and MgO's barriers on GaN are 2.3 eV for holes and 0.1 for electrons, against a measured 1.2 and 2.8 (Supardan and colleagues, 2019)."], "quench_ps": 13.8, "partly_crystallised": false, "strongest_bragg_peak_of_the_cations": 0.327, "barriers_ev": {"electrons": -1.386, "holes": 1.576}, "r2scan_gap_at_one_k_point_ev": 1.671, "largest_force_left_ev_angstrom": 0.034, "structure_from_learned_potential": {"lattice_angstrom": [[9.228, 5.328, 0.0], [-9.228, 5.328, 0.0], [0.0, 0.0, 45.773]], "sites_fractional": [["Si", 0.0027, 0.5037, 0.5983], ["Si", 0.1705, 0.8388, 0.5986], ["Si", 0.0036, 0.0043, 0.599], ["Si", 0.1725, 0.3406, 0.5992], ["Si", 0.3396, 0.6709, 0.5996], ["Si", 0.3392, 0.1685, 0.6003], ["Si", 0.5036, 0.5049, 0.5991], ["Si", 0.671, 0.8384, 0.5988], ["Si", 0.5045, 0.0038, 0.5986], ["Si", 0.6723, 0.3387, 0.5982], ["Si", 0.8364, 0.6716, 0.5986], ["Si", 0.8389, 0.1712, 0.5995], ["C", 0.1714, 0.6703, 0.5858], ["C", 0.3383, 0.0031, 0.5848], ["C", 0.1716, 0.1714, 0.5863], ["C", 0.3374, 0.5043, 0.5849], ["C", 0.5039, 0.837, 0.5852], ["C", 0.5035, 0.3374, 0.5856], ["C", 0.6692, 0.6711, 0.585], ["C", 0.8371, 0.0041, 0.5852], ["C", 0.671, 0.1699, 0.5851], ["C", 0.8375, 0.5051, 0.5843], ["C", 0.0035, 0.8382, 0.5847], ["C", 0.0041, 0.3369, 0.5851], ["Si", 0.1676, 0.6673, 0.5441], ["Si", 0.3342, 0.0007, 0.5439], ["Si", 0.1676, 0.1675, 0.5444], ["Si", 0.3338, 0.5006, 0.5439], ["Si", 0.5004, 0.8337, 0.5439], ["Si", 0.5003, 0.3339, 0.5442], ["Si", 0.6669, 0.6673, 0.5439], ["Si", 0.8338, 0.0006, 0.5439], ["Si", 0.6673, 0.1671, 0.5439], ["Si", 0.834, 0.5009, 0.5436], ["Si", 0.0004, 0.8342, 0.5438], ["Si", 0.0004, 0.3336, 0.5439], ["C", 0.1667, 0.5, 0.5301], ["C", 0.3333, 0.8333, 0.5301], ["C", 0.1667, 1.0, 0.5301], ["C", 0.3333, 0.3333, 0.5301], ["C", 0.5, 0.6667, 0.5301], ["C", 0.5, 0.1667, 0.5301], ["C", 0.6667, 0.5, 0.5301], ["C", 0.8333, 0.8333, 0.5301], ["C", 0.6667, 1.0, 0.5301], ["C", 0.8333, 0.3333, 0.5301], ["C", 0.0, 0.6667, 0.5301], ["C", 0.0, 0.1667, 0.5301], ["Si", 0.1667, 0.5, 0.4887], ["Si", 0.3333, 0.8333, 0.4887], ["Si", 0.1667, 1.0, 0.4887], ["Si", 0.3333, 0.3333, 0.4887], ["Si", 0.5, 0.6667, 0.4887], ["Si", 0.5, 0.1667, 0.4887], ["Si", 0.6667, 0.5, 0.4887], ["Si", 0.8333, 0.8333, 0.4887], ["Si", 0.6667, 1.0, 0.4887], ["Si", 0.8333, 0.3333, 0.4887], ["Si", 0.0, 0.6667, 0.4887], ["Si", 0.0, 0.1667, 0.4887], ["C", 0.1667, 0.6667, 0.4749], ["C", 0.3333, 0.0, 0.4749], ["C", 0.1667, 0.1667, 0.4749], ["C", 0.3333, 0.5, 0.4749], ["C", 0.5, 0.8333, 0.4749], ["C", 0.5, 0.3333, 0.4749], ["C", 0.6667, 0.6667, 0.4749], ["C", 0.8333, 0.0, 0.4749], ["C", 0.6667, 0.1667, 0.4749], ["C", 0.8333, 0.5, 0.4749], ["C", 0.0, 0.8333, 0.4749], ["C", 0.0, 0.3333, 0.4749], ["Si", 0.1667, 0.6667, 0.4337], ["Si", 0.3333, 0.0, 0.4337], ["Si", 0.1667, 0.1667, 0.4337], ["Si", 0.3333, 0.5, 0.4337], ["Si", 0.5, 0.8333, 0.4337], ["Si", 0.5, 0.3333, 0.4337], ["Si", 0.6667, 0.6667, 0.4337], ["Si", 0.8333, 0.0, 0.4337], ["Si", 0.6667, 0.1667, 0.4337], ["Si", 0.8333, 0.5, 0.4337], ["Si", 0.0, 0.8333, 0.4337], ["Si", 0.0, 0.3333, 0.4337], ["C", 1.0, 0.5, 0.42], ["C", 0.1667, 0.8333, 0.42], ["C", 0.0, 0.0, 0.42], ["C", 0.1667, 0.3333, 0.42], ["C", 0.3333, 0.6667, 0.42], ["C", 0.3333, 0.1667, 0.42], ["C", 0.5, 0.5, 0.42], ["C", 0.6667, 0.8333, 0.42], ["C", 0.5, 1.0, 0.42], ["C", 0.6667, 0.3333, 0.42], ["C", 0.8333, 0.6667, 0.42], ["C", 0.8333, 0.1667, 0.42], ["Si", 1.0, 0.5, 0.3787], ["Si", 0.1667, 0.8333, 0.3787], ["Si", 0.0, 0.0, 0.3787], ["Si", 0.1667, 0.3333, 0.3787], ["Si", 0.3333, 0.6667, 0.3787], ["Si", 0.3333, 0.1667, 0.3787], ["Si", 0.5, 0.5, 0.3787], ["Si", 0.6667, 0.8333, 0.3787], ["Si", 0.5, 1.0, 0.3787], ["Si", 0.6667, 0.3333, 0.3787], ["Si", 0.8333, 0.6667, 0.3787], ["Si", 0.8333, 0.1667, 0.3787], ["C", 0.1667, 0.6667, 0.3649], ["C", 0.3333, 0.0, 0.3649], ["C", 0.1667, 0.1667, 0.3649], ["C", 0.3333, 0.5, 0.3649], ["C", 0.5, 0.8333, 0.3649], ["C", 0.5, 0.3333, 0.3649], ["C", 0.6667, 0.6667, 0.3649], ["C", 0.8333, 0.0, 0.3649], ["C", 0.6667, 0.1667, 0.3649], ["C", 0.8333, 0.5, 0.3649], ["C", 0.0, 0.8333, 0.3649], ["C", 0.0, 0.3333, 0.3649], ["H", 0.1667, 0.6667, 0.3415], ["H", 0.3333, 0.0, 0.3415], ["H", 0.1667, 0.1667, 0.3415], ["H", 0.3333, 0.5, 0.3415], ["H", 0.5, 0.8333, 0.3415], ["H", 0.5, 0.3333, 0.3415], ["H", 0.6667, 0.6667, 0.3415], ["H", 0.8333, 0.0, 0.3415], ["H", 0.6667, 0.1667, 0.3415], ["H", 0.8333, 0.5, 0.3415], ["H", 0.0, 0.8333, 0.3415], ["H", 0.0, 0.3333, 0.3415], ["Si", 0.9998, 0.5033, 0.9999], ["Si", 0.1668, 0.8369, 0.0001], ["Si", 0.9946, 0.9984, 0.9997], ["Si", 0.1654, 0.3407, 0.9987], ["Si", 0.331, 0.6698, 0.9991], ["Si", 0.3323, 0.1688, 0.0008], ["Si", 0.4965, 0.5003, 0.0009], ["Si", 0.6639, 0.8318, 0.9985], ["Si", 0.5012, 0.0027, 0.9997], ["Si", 0.6658, 0.3361, 0.9984], ["Si", 0.8352, 0.6665, 0.001], ["Si", 0.8345, 0.1706, 0.9995], ["C", 0.1665, 0.6711, 0.0136], ["C", 0.3339, 0.0023, 0.0137], ["C", 0.1641, 0.1689, 0.0128], ["C", 0.3312, 0.5034, 0.0138], ["C", 0.5003, 0.8351, 0.0129], ["C", 0.4985, 0.3335, 0.0138], ["C", 0.6662, 0.6682, 0.0139], ["C", 0.8295, 0.9996, 0.013], ["C", 0.6669, 0.1694, 0.0129], ["C", 0.8318, 0.499, 0.0141], ["C", 0.0013, 0.8363, 0.0141], ["C", 0.9993, 0.336, 0.0139], ["Si", 0.1667, 0.6674, 0.0548], ["Si", 0.3334, 0.0002, 0.055], ["Si", 0.166, 0.1673, 0.0545], ["Si", 0.3325, 0.5006, 0.0547], ["Si", 0.5005, 0.8335, 0.0545], ["Si", 0.5, 0.3333, 0.0549], ["Si", 0.6665, 0.6673, 0.0549], ["Si", 0.8324, 0.9996, 0.0546], ["Si", 0.667, 0.1675, 0.0545], ["Si", 0.8327, 0.4991, 0.0549], ["Si", 0.0004, 0.8339, 0.0551], ["Si", 0.9999, 0.3337, 0.0548], ["C", 0.1667, 0.5, 0.0686], ["C", 0.3333, 0.8333, 0.0686], ["C", 0.1667, 1.0, 0.0686], ["C", 0.3333, 0.3333, 0.0686], ["C", 0.5, 0.6667, 0.0686], ["C", 0.5, 0.1667, 0.0686], ["C", 0.6667, 0.5, 0.0686], ["C", 0.8333, 0.8333, 0.0686], ["C", 0.6667, 1.0, 0.0686], ["C", 0.8333, 0.3333, 0.0686], ["C", 0.0, 0.6667, 0.0686], ["C", 0.0, 0.1667, 0.0686], ["Si", 0.1667, 0.5, 0.11], ["Si", 0.3333, 0.8333, 0.11], ["Si", 0.1667, 1.0, 0.11], ["Si", 0.3333, 0.3333, 0.11], ["Si", 0.5, 0.6667, 0.11], ["Si", 0.5, 0.1667, 0.11], ["Si", 0.6667, 0.5, 0.11], ["Si", 0.8333, 0.8333, 0.11], ["Si", 0.6667, 1.0, 0.11], ["Si", 0.8333, 0.3333, 0.11], ["Si", 0.0, 0.6667, 0.11], ["Si", 0.0, 0.1667, 0.11], ["C", 0.1667, 0.6667, 0.1238], ["C", 0.3333, 0.0, 0.1238], ["C", 0.1667, 0.1667, 0.1238], ["C", 0.3333, 0.5, 0.1238], ["C", 0.5, 0.8333, 0.1238], ["C", 0.5, 0.3333, 0.1238], ["C", 0.6667, 0.6667, 0.1238], ["C", 0.8333, 0.0, 0.1238], ["C", 0.6667, 0.1667, 0.1238], ["C", 0.8333, 0.5, 0.1238], ["C", 0.0, 0.8333, 0.1238], ["C", 0.0, 0.3333, 0.1238], ["Si", 0.1667, 0.6667, 0.165], ["Si", 0.3333, 0.0, 0.165], ["Si", 0.1667, 0.1667, 0.165], ["Si", 0.3333, 0.5, 0.165], ["Si", 0.5, 0.8333, 0.165], ["Si", 0.5, 0.3333, 0.165], ["Si", 0.6667, 0.6667, 0.165], ["Si", 0.8333, 0.0, 0.165], ["Si", 0.6667, 0.1667, 0.165], ["Si", 0.8333, 0.5, 0.165], ["Si", 0.0, 0.8333, 0.165], ["Si", 0.0, 0.3333, 0.165], ["C", 1.0, 0.5, 0.1787], ["C", 0.1667, 0.8333, 0.1787], ["C", 0.0, 0.0, 0.1787], ["C", 0.1667, 0.3333, 0.1787], ["C", 0.3333, 0.6667, 0.1787], ["C", 0.3333, 0.1667, 0.1787], ["C", 0.5, 0.5, 0.1787], ["C", 0.6667, 0.8333, 0.1787], ["C", 0.5, 1.0, 0.1787], ["C", 0.6667, 0.3333, 0.1787], ["C", 0.8333, 0.6667, 0.1787], ["C", 0.8333, 0.1667, 0.1787], ["Si", 1.0, 0.5, 0.22], ["Si", 0.1667, 0.8333, 0.22], ["Si", 0.0, 0.0, 0.22], ["Si", 0.1667, 0.3333, 0.22], ["Si", 0.3333, 0.6667, 0.22], ["Si", 0.3333, 0.1667, 0.22], ["Si", 0.5, 0.5, 0.22], ["Si", 0.6667, 0.8333, 0.22], ["Si", 0.5, 1.0, 0.22], ["Si", 0.6667, 0.3333, 0.22], ["Si", 0.8333, 0.6667, 0.22], ["Si", 0.8333, 0.1667, 0.22], ["C", 0.1667, 0.6667, 0.2338], ["C", 0.3333, 0.0, 0.2338], ["C", 0.1667, 0.1667, 0.2338], ["C", 0.3333, 0.5, 0.2338], ["C", 0.5, 0.8333, 0.2338], ["C", 0.5, 0.3333, 0.2338], ["C", 0.6667, 0.6667, 0.2338], ["C", 0.8333, 0.0, 0.2338], ["C", 0.6667, 0.1667, 0.2338], ["C", 0.8333, 0.5, 0.2338], ["C", 0.0, 0.8333, 0.2338], ["C", 0.0, 0.3333, 0.2338], ["H", 0.1667, 0.6667, 0.2572], ["H", 0.3333, 0.0, 0.2572], ["H", 0.1667, 0.1667, 0.2572], ["H", 0.3333, 0.5, 0.2572], ["H", 0.5, 0.8333, 0.2572], ["H", 0.5, 0.3333, 0.2572], ["H", 0.6667, 0.6667, 0.2572], ["H", 0.8333, 0.0, 0.2572], ["H", 0.6667, 0.1667, 0.2572], ["H", 0.8333, 0.5, 0.2572], ["H", 0.0, 0.8333, 0.2572], ["H", 0.0, 0.3333, 0.2572], ["N", 0.8593, 0.1906, 0.8011], ["N", 0.1622, 0.342, 0.961], ["O", 0.5185, 0.3354, 0.73], ["N", 0.412, 0.3774, 0.8785], ["O", 0.0163, 0.1954, 0.6842], ["N", 0.8357, 0.6735, 0.6358], ["O", 0.8286, 0.5406, 0.7348], ["Ga", 0.5433, 0.7035, 0.7255], ["Ga", 0.5776, 0.5635, 0.8857], ["N", 0.1734, 0.2095, 0.7334], ["Ga", 0.3129, 0.8443, 0.8858], ["O", 0.634, 0.7337, 0.8642], ["Ga", 0.9579, 0.7267, 0.8709], ["O", 0.3306, 0.358, 0.6854], ["N", 0.0112, 0.4053, 0.7475], ["N", 0.8462, 0.1739, 0.6377], ["Ga", 0.3202, 0.5198, 0.7869], ["Ga", 0.8428, 0.0084, 0.6599], ["Ga", 0.7201, 0.4001, 0.927], ["Ga", 0.0483, 0.2915, 0.7223], ["Ga", 0.0728, 0.5054, 0.8741], ["Ga", 0.9441, 0.0598, 0.8149], ["Ga", 0.152, 0.1705, 0.9496], ["Ga", 0.6757, 0.345, 0.7069], ["O", 0.6099, 0.306, 0.8246], ["Ga", 0.1443, 0.0037, 0.8987], ["O", 0.7647, 0.5799, 0.859], ["Ga", 0.5033, 0.8312, 0.6635], ["N", 0.1258, 0.7031, 0.8688], ["O", 0.1582, 0.5172, 0.8345], ["O", 0.5025, 0.5182, 0.6349], ["O", 0.1646, 0.5, 0.6819], ["N", 0.1917, 0.9982, 0.6845], ["O", 0.171, 0.8508, 0.634], ["Ga", 0.0258, 0.3837, 0.9405], ["Ga", 0.3447, 0.512, 0.6613], ["Ga", 0.347, 0.0098, 0.9458], ["Ga", 0.056, 0.853, 0.8008], ["Ga", 0.2802, 0.2997, 0.8458], ["O", 0.1632, 0.3348, 0.7903], ["O", 0.4554, 0.5957, 0.9139], ["O", 0.3395, 0.9854, 0.7494], ["Ga", 0.8431, 0.5154, 0.6562], ["Ga", 0.4922, 0.179, 0.7535], ["N", 0.1675, 0.1801, 0.9085], ["Ga", 0.7282, 0.3892, 0.8561], ["Ga", 0.4357, 0.2059, 0.8836], ["O", 0.8731, 0.3736, 0.9167], ["Ga", 0.2475, 0.722, 0.8285], ["N", 0.8404, 0.6649, 0.9644], ["N", 0.9736, 0.8367, 0.9037], ["O", 0.3457, 0.1606, 0.6352], ["O", 0.8518, 0.8451, 0.6803], ["Ga", 0.3627, 0.0339, 0.6619], ["Ga", 0.1764, 0.6779, 0.6865], ["Ga", 0.1952, 0.9113, 0.7208], ["O", 0.0011, 0.6826, 0.6814], ["N", 0.9862, 0.9929, 0.9609], ["O", 0.5417, 0.1703, 0.6825], ["O", 0.7493, 0.9094, 0.8172], ["Ga", 0.9702, 0.0027, 0.7454], ["N", 0.0414, 0.0142, 0.7853], ["N", 0.3263, 0.0151, 0.9042], ["Ga", 0.4752, 0.7474, 0.9386], ["Ga", 0.2957, 0.4068, 0.9087], ["O", 0.6736, 0.845, 0.6354], ["Ga", 0.6682, 0.6403, 0.9494], ["N", 0.8205, 0.0649, 0.9026], ["O", 0.4764, 0.8586, 0.907], ["O", 0.8685, 0.0978, 0.7371], ["Ga", 0.3937, 0.0844, 0.8147], ["O", 0.6533, 0.3309, 0.9632], ["Ga", 0.6612, 0.0318, 0.7222], ["O", 0.3568, 0.6755, 0.6355], ["O", 0.3174, 0.6935, 0.7906], ["Ga", 0.1807, 0.1668, 0.687], ["Ga", 0.5312, 0.4024, 0.8056], ["Ga", 0.7409, 0.7357, 0.8311], ["O", 0.5128, 0.016, 0.7976], ["O", 0.9959, 0.4972, 0.6344], ["O", 0.0073, 0.5082, 0.965], ["O", 0.6799, 0.0036, 0.6821], ["O", 0.4988, 0.5042, 0.9657], ["O", 0.7097, 0.5324, 0.6853], ["Ga", 0.8504, 0.7024, 0.7077], ["Ga", 0.7593, 0.1989, 0.8916], ["O", 0.1699, 0.8556, 0.963], ["Ga", 0.8424, 0.2486, 0.7629], ["O", 0.4077, 0.8242, 0.8527], ["O", 0.6631, 0.0633, 0.857], ["O", 0.3487, 0.8508, 0.6796], ["O", 0.1785, 0.363, 0.6351], ["Ga", 0.6667, 0.6589, 0.6591], ["N", 0.6736, 0.2043, 0.7398], ["N", 0.0672, 0.2014, 0.8455], ["O", 0.4915, 0.9998, 0.9638], ["O", 0.3263, 0.6782, 0.9638], ["O", 0.1717, 0.7227, 0.7273], ["O", 0.6863, 0.5514, 0.9158], ["O", 0.8913, 0.3636, 0.8569], ["O", 0.9956, 0.9999, 0.6354], ["O", 0.4023, 0.4591, 0.8193], ["Ga", 0.0167, 0.846, 0.6564], ["O", 0.7269, 0.7233, 0.7375], ["O", 0.3227, 0.1348, 0.8476], ["O", 0.234, 0.8837, 0.8119], ["N", 0.6614, 0.8243, 0.9583], ["O", 0.3193, 0.1566, 0.9638], ["O", 0.9457, 0.825, 0.8353], ["O", 0.4103, 0.5314, 0.7495], ["O", 0.6891, 0.3423, 0.6337], ["Ga", 0.6794, 0.0509, 0.8174], ["Ga", 0.8205, 0.0084, 0.9425], ["Ga", 0.0115, 0.3477, 0.6572], ["Ga", 0.7861, 0.6347, 0.765], ["Ga", 0.6857, 0.1841, 0.6571], ["Ga", 0.0148, 0.1888, 0.8877], ["O", 0.8315, 0.3573, 0.6811], ["N", 0.3984, 0.2231, 0.7853], ["Ga", 0.0147, 0.5793, 0.7473], ["Ga", 0.9846, 0.8178, 0.9447], ["O", 0.6774, 0.5978, 0.7987], ["Ga", 0.4127, 0.8652, 0.7671], ["Ga", 0.3718, 0.3749, 0.725], ["O", 0.0039, 0.8603, 0.732], ["O", 0.5118, 0.0063, 0.6352], ["N", 0.541, 0.8612, 0.7414], ["N", 0.5156, 0.6725, 0.6836], ["O", 0.8417, 0.1706, 0.9636], ["Ga", 0.2112, 0.1994, 0.7753], ["N", 0.6317, 0.2786, 0.891], ["Ga", 0.5927, 0.881, 0.8736], ["O", 0.9707, 0.678, 0.7802], ["N", 0.1173, 0.4005, 0.9006], ["Ga", 0.0222, 0.3339, 0.8225]]}, "structure_after_r2scan": {"lattice_angstrom": [[9.228, 5.328, 0.0], [-9.228, 5.328, 0.0], [0.0, 0.0, 45.773]], "sites_fractional": [["Si", 0.0003, 0.5, 0.5984], ["Si", 0.168, 0.8348, 0.5986], ["Si", 0.0025, 0.0021, 0.5991], ["Si", 0.1698, 0.3364, 0.5985], ["Si", 0.3373, 0.6675, 0.5996], ["Si", 0.3328, 0.1663, 0.6], ["Si", 0.5012, 0.5017, 0.599], ["Si", 0.668, 0.8349, 0.5989], ["Si", 0.5007, 0.0012, 0.5984], ["Si", 0.6697, 0.3351, 0.5982], ["Si", 0.8341, 0.6679, 0.5986], ["Si", 0.8355, 0.1671, 0.5996], ["C", 0.1692, 0.6671, 0.5859], ["C", 0.335, 0.0018, 0.5852], ["C", 0.1681, 0.1684, 0.5857], ["C", 0.3351, 0.5012, 0.585], ["C", 0.5016, 0.8349, 0.5855], ["C", 0.5004, 0.3335, 0.5861], ["C", 0.6671, 0.6682, 0.5851], ["C", 0.8352, 0.0007, 0.5856], ["C", 0.6684, 0.1669, 0.5852], ["C", 0.8352, 0.5018, 0.5845], ["C", 0.0014, 0.8356, 0.585], ["C", 0.0015, 0.3337, 0.5852], ["Si", 0.1672, 0.6666, 0.5441], ["Si", 0.3337, 0.0006, 0.5439], ["Si", 0.1669, 0.1668, 0.544], ["Si", 0.3335, 0.5002, 0.5438], ["Si", 0.5001, 0.8333, 0.5439], ["Si", 0.4997, 0.3331, 0.5442], ["Si", 0.6666, 0.6669, 0.5439], ["Si", 0.8336, 1.0, 0.544], ["Si", 0.667, 0.1665, 0.5439], ["Si", 0.8337, 0.5004, 0.5436], ["Si", 0.0001, 0.8338, 0.5438], ["Si", 0.0, 0.3332, 0.5439], ["C", 0.1667, 0.5, 0.5301], ["C", 0.3333, 0.8333, 0.5301], ["C", 0.1667, 1.0, 0.5301], ["C", 0.3333, 0.3333, 0.5301], ["C", 0.5, 0.6667, 0.5301], ["C", 0.5, 0.1667, 0.5301], ["C", 0.6667, 0.5, 0.5301], ["C", 0.8333, 0.8333, 0.5301], ["C", 0.6667, 1.0, 0.5301], ["C", 0.8333, 0.3333, 0.5301], ["C", 0.0, 0.6667, 0.5301], ["C", 0.0, 0.1667, 0.5301], ["Si", 0.1667, 0.5, 0.4887], ["Si", 0.3333, 0.8333, 0.4887], ["Si", 0.1667, 1.0, 0.4887], ["Si", 0.3333, 0.3333, 0.4887], ["Si", 0.5, 0.6667, 0.4887], ["Si", 0.5, 0.1667, 0.4887], ["Si", 0.6667, 0.5, 0.4887], ["Si", 0.8333, 0.8333, 0.4887], ["Si", 0.6667, 1.0, 0.4887], ["Si", 0.8333, 0.3333, 0.4887], ["Si", 0.0, 0.6667, 0.4887], ["Si", 0.0, 0.1667, 0.4887], ["C", 0.1667, 0.6667, 0.4749], ["C", 0.3333, 0.0, 0.4749], ["C", 0.1667, 0.1667, 0.4749], ["C", 0.3333, 0.5, 0.4749], ["C", 0.5, 0.8333, 0.4749], ["C", 0.5, 0.3333, 0.4749], ["C", 0.6667, 0.6667, 0.4749], ["C", 0.8333, 0.0, 0.4749], ["C", 0.6667, 0.1667, 0.4749], ["C", 0.8333, 0.5, 0.4749], ["C", 0.0, 0.8333, 0.4749], ["C", 0.0, 0.3333, 0.4749], ["Si", 0.1667, 0.6667, 0.4337], ["Si", 0.3333, 0.0, 0.4337], ["Si", 0.1667, 0.1667, 0.4337], ["Si", 0.3333, 0.5, 0.4337], ["Si", 0.5, 0.8333, 0.4337], ["Si", 0.5, 0.3333, 0.4337], ["Si", 0.6667, 0.6667, 0.4337], ["Si", 0.8333, 0.0, 0.4337], ["Si", 0.6667, 0.1667, 0.4337], ["Si", 0.8333, 0.5, 0.4337], ["Si", 0.0, 0.8333, 0.4337], ["Si", 0.0, 0.3333, 0.4337], ["C", 1.0, 0.5, 0.42], ["C", 0.1667, 0.8333, 0.42], ["C", 0.0, 0.0, 0.42], ["C", 0.1667, 0.3333, 0.42], ["C", 0.3333, 0.6667, 0.42], ["C", 0.3333, 0.1667, 0.42], ["C", 0.5, 0.5, 0.42], ["C", 0.6667, 0.8333, 0.42], ["C", 0.5, 1.0, 0.42], ["C", 0.6667, 0.3333, 0.42], ["C", 0.8333, 0.6667, 0.42], ["C", 0.8333, 0.1667, 0.42], ["Si", 1.0, 0.5, 0.3787], ["Si", 0.1667, 0.8333, 0.3787], ["Si", 0.0, 0.0, 0.3787], ["Si", 0.1667, 0.3333, 0.3787], ["Si", 0.3333, 0.6667, 0.3787], ["Si", 0.3333, 0.1667, 0.3787], ["Si", 0.5, 0.5, 0.3787], ["Si", 0.6667, 0.8333, 0.3787], ["Si", 0.5, 1.0, 0.3787], ["Si", 0.6667, 0.3333, 0.3787], ["Si", 0.8333, 0.6667, 0.3787], ["Si", 0.8333, 0.1667, 0.3787], ["C", 0.1667, 0.6667, 0.3649], ["C", 0.3333, 0.0, 0.3649], ["C", 0.1667, 0.1667, 0.3649], ["C", 0.3333, 0.5, 0.3649], ["C", 0.5, 0.8333, 0.3649], ["C", 0.5, 0.3333, 0.3649], ["C", 0.6667, 0.6667, 0.3649], ["C", 0.8333, 0.0, 0.3649], ["C", 0.6667, 0.1667, 0.3649], ["C", 0.8333, 0.5, 0.3649], ["C", 0.0, 0.8333, 0.3649], ["C", 0.0, 0.3333, 0.3649], ["H", 0.1667, 0.6667, 0.3415], ["H", 0.3333, 0.0, 0.3415], ["H", 0.1667, 0.1667, 0.3415], ["H", 0.3333, 0.5, 0.3415], ["H", 0.5, 0.8333, 0.3415], ["H", 0.5, 0.3333, 0.3415], ["H", 0.6667, 0.6667, 0.3415], ["H", 0.8333, 0.0, 0.3415], ["H", 0.6667, 0.1667, 0.3415], ["H", 0.8333, 0.5, 0.3415], ["H", 0.0, 0.8333, 0.3415], ["H", 0.0, 0.3333, 0.3415], ["Si", 0.9988, 0.4996, 0.9999], ["Si", 0.1654, 0.833, 0.0001], ["Si", 0.9928, 0.9939, 0.9999], ["Si", 0.1663, 0.3373, 0.9983], ["Si", 0.3294, 0.6665, 0.9993], ["Si", 0.3318, 0.1652, 0.0007], ["Si", 0.4956, 0.4967, 0.001], ["Si", 0.6617, 0.8276, 0.9989], ["Si", 0.4996, 0.9989, 0.9996], ["Si", 0.664, 0.3323, 0.9985], ["Si", 0.8339, 0.6621, 0.0009], ["Si", 0.8336, 0.1672, 0.9996], ["C", 0.165, 0.6675, 0.0136], ["C", 0.3329, 0.9991, 0.0135], ["C", 0.1634, 0.1655, 0.0125], ["C", 0.3306, 0.5004, 0.0136], ["C", 0.4988, 0.832, 0.013], ["C", 0.4972, 0.3304, 0.0137], ["C", 0.6654, 0.6647, 0.0138], ["C", 0.8283, 0.9965, 0.0129], ["C", 0.666, 0.166, 0.0127], ["C", 0.8309, 0.4956, 0.014], ["C", 0.9998, 0.8324, 0.014], ["C", 0.9993, 0.3326, 0.0135], ["Si", 0.1663, 0.6669, 0.0548], ["Si", 0.3333, 0.9997, 0.055], ["Si", 0.166, 0.1668, 0.0545], ["Si", 0.3322, 0.4999, 0.0547], ["Si", 0.5002, 0.833, 0.0546], ["Si", 0.4997, 0.3326, 0.0549], ["Si", 0.6664, 0.6666, 0.0549], ["Si", 0.832, 0.999, 0.0547], ["Si", 0.6668, 0.1669, 0.0544], ["Si", 0.8325, 0.4985, 0.0549], ["Si", 0.0002, 0.8332, 0.0551], ["Si", 1.0, 0.3332, 0.0547], ["C", 0.1667, 0.5, 0.0686], ["C", 0.3333, 0.8333, 0.0686], ["C", 0.1667, 1.0, 0.0686], ["C", 0.3333, 0.3333, 0.0686], ["C", 0.5, 0.6667, 0.0686], ["C", 0.5, 0.1667, 0.0686], ["C", 0.6667, 0.5, 0.0686], ["C", 0.8333, 0.8333, 0.0686], ["C", 0.6667, 1.0, 0.0686], ["C", 0.8333, 0.3333, 0.0686], ["C", 0.0, 0.6667, 0.0686], ["C", 0.0, 0.1667, 0.0686], ["Si", 0.1667, 0.5, 0.11], ["Si", 0.3333, 0.8333, 0.11], ["Si", 0.1667, 1.0, 0.11], ["Si", 0.3333, 0.3333, 0.11], ["Si", 0.5, 0.6667, 0.11], ["Si", 0.5, 0.1667, 0.11], ["Si", 0.6667, 0.5, 0.11], ["Si", 0.8333, 0.8333, 0.11], ["Si", 0.6667, 1.0, 0.11], ["Si", 0.8333, 0.3333, 0.11], ["Si", 0.0, 0.6667, 0.11], ["Si", 0.0, 0.1667, 0.11], ["C", 0.1667, 0.6667, 0.1238], ["C", 0.3333, 0.0, 0.1238], ["C", 0.1667, 0.1667, 0.1238], ["C", 0.3333, 0.5, 0.1238], ["C", 0.5, 0.8333, 0.1238], ["C", 0.5, 0.3333, 0.1238], ["C", 0.6667, 0.6667, 0.1238], ["C", 0.8333, 0.0, 0.1238], ["C", 0.6667, 0.1667, 0.1238], ["C", 0.8333, 0.5, 0.1238], ["C", 0.0, 0.8333, 0.1238], ["C", 0.0, 0.3333, 0.1238], ["Si", 0.1667, 0.6667, 0.165], ["Si", 0.3333, 0.0, 0.165], ["Si", 0.1667, 0.1667, 0.165], ["Si", 0.3333, 0.5, 0.165], ["Si", 0.5, 0.8333, 0.165], ["Si", 0.5, 0.3333, 0.165], ["Si", 0.6667, 0.6667, 0.165], ["Si", 0.8333, 0.0, 0.165], ["Si", 0.6667, 0.1667, 0.165], ["Si", 0.8333, 0.5, 0.165], ["Si", 0.0, 0.8333, 0.165], ["Si", 0.0, 0.3333, 0.165], ["C", 1.0, 0.5, 0.1787], ["C", 0.1667, 0.8333, 0.1787], ["C", 0.0, 0.0, 0.1787], ["C", 0.1667, 0.3333, 0.1787], ["C", 0.3333, 0.6667, 0.1787], ["C", 0.3333, 0.1667, 0.1787], ["C", 0.5, 0.5, 0.1787], ["C", 0.6667, 0.8333, 0.1787], ["C", 0.5, 1.0, 0.1787], ["C", 0.6667, 0.3333, 0.1787], ["C", 0.8333, 0.6667, 0.1787], ["C", 0.8333, 0.1667, 0.1787], ["Si", 1.0, 0.5, 0.22], ["Si", 0.1667, 0.8333, 0.22], ["Si", 0.0, 0.0, 0.22], ["Si", 0.1667, 0.3333, 0.22], ["Si", 0.3333, 0.6667, 0.22], ["Si", 0.3333, 0.1667, 0.22], ["Si", 0.5, 0.5, 0.22], ["Si", 0.6667, 0.8333, 0.22], ["Si", 0.5, 1.0, 0.22], ["Si", 0.6667, 0.3333, 0.22], ["Si", 0.8333, 0.6667, 0.22], ["Si", 0.8333, 0.1667, 0.22], ["C", 0.1667, 0.6667, 0.2338], ["C", 0.3333, 0.0, 0.2338], ["C", 0.1667, 0.1667, 0.2338], ["C", 0.3333, 0.5, 0.2338], ["C", 0.5, 0.8333, 0.2338], ["C", 0.5, 0.3333, 0.2338], ["C", 0.6667, 0.6667, 0.2338], ["C", 0.8333, 0.0, 0.2338], ["C", 0.6667, 0.1667, 0.2338], ["C", 0.8333, 0.5, 0.2338], ["C", 0.0, 0.8333, 0.2338], ["C", 0.0, 0.3333, 0.2338], ["H", 0.1667, 0.6667, 0.2572], ["H", 0.3333, 0.0, 0.2572], ["H", 0.1667, 0.1667, 0.2572], ["H", 0.3333, 0.5, 0.2572], ["H", 0.5, 0.8333, 0.2572], ["H", 0.5, 0.3333, 0.2572], ["H", 0.6667, 0.6667, 0.2572], ["H", 0.8333, 0.0, 0.2572], ["H", 0.6667, 0.1667, 0.2572], ["H", 0.8333, 0.5, 0.2572], ["H", 0.0, 0.8333, 0.2572], ["H", 0.0, 0.3333, 0.2572], ["N", 0.8535, 0.1736, 0.8012], ["N", 0.1625, 0.3347, 0.9598], ["O", 0.5075, 0.3148, 0.7293], ["N", 0.4011, 0.3678, 0.88], ["O", 0.0149, 0.1828, 0.6822], ["N", 0.8342, 0.6682, 0.636], ["O", 0.8192, 0.5203, 0.7349], ["Ga", 0.5319, 0.6806, 0.7259], ["Ga", 0.5615, 0.5557, 0.8872], ["N", 0.1646, 0.193, 0.7363], ["Ga", 0.3264, 0.8431, 0.884], ["O", 0.6401, 0.7303, 0.8666], ["Ga", 0.9617, 0.7192, 0.8707], ["O", 0.3192, 0.3404, 0.6833], ["N", 0.0045, 0.3861, 0.7458], ["N", 0.8393, 0.166, 0.6379], ["Ga", 0.3171, 0.5066, 0.7854], ["Ga", 0.8398, 0.0038, 0.6611], ["Ga", 0.7113, 0.3919, 0.927], ["Ga", 0.045, 0.2703, 0.721], ["Ga", 0.0706, 0.4971, 0.8739], ["Ga", 0.9383, 0.0434, 0.815], ["Ga", 0.1494, 0.1599, 0.9496], ["Ga", 0.6713, 0.331, 0.708], ["O", 0.6117, 0.2982, 0.8242], ["Ga", 0.1445, 0.9929, 0.898], ["O", 0.7708, 0.5754, 0.8579], ["Ga", 0.5012, 0.8181, 0.6641], ["N", 0.1298, 0.6965, 0.8693], ["O", 0.1468, 0.5053, 0.8343], ["O", 0.5001, 0.5115, 0.6349], ["O", 0.1606, 0.4883, 0.681], ["N", 0.1859, 0.9886, 0.683], ["O", 0.1687, 0.844, 0.634], ["Ga", 0.0167, 0.3712, 0.9413], ["Ga", 0.3434, 0.5041, 0.6614], ["Ga", 0.3448, 0.0025, 0.9456], ["Ga", 0.0499, 0.8389, 0.8001], ["Ga", 0.2762, 0.2913, 0.8463], ["O", 0.1583, 0.3258, 0.7911], ["O", 0.4428, 0.5871, 0.9148], ["O", 0.3329, 0.9695, 0.7483], ["Ga", 0.8368, 0.5061, 0.6564], ["Ga", 0.4851, 0.1619, 0.7535], ["N", 0.1597, 0.1658, 0.9085], ["Ga", 0.725, 0.3839, 0.8558], ["Ga", 0.4316, 0.1995, 0.8837], ["O", 0.8613, 0.3576, 0.9183], ["Ga", 0.2462, 0.7121, 0.8284], ["N", 0.8374, 0.6578, 0.964], ["N", 0.9716, 0.828, 0.9034], ["O", 0.3198, 0.1543, 0.6361], ["O", 0.8454, 0.835, 0.6801], ["Ga", 0.3572, 0.014, 0.6624], ["Ga", 0.17, 0.6641, 0.6865], ["Ga", 0.1866, 0.9009, 0.7197], ["O", 0.995, 0.6693, 0.6814], ["N", 0.9829, 0.9851, 0.9609], ["O", 0.5336, 0.1587, 0.6822], ["O", 0.745, 0.8942, 0.8186], ["Ga", 0.9826, 0.0015, 0.7443], ["N", 0.0375, 0.0013, 0.7854], ["N", 0.3272, 0.0073, 0.9039], ["Ga", 0.4726, 0.7448, 0.9391], ["Ga", 0.2838, 0.3965, 0.9114], ["O", 0.6704, 0.8397, 0.6357], ["Ga", 0.6658, 0.6344, 0.9495], ["N", 0.8124, 0.0521, 0.9026], ["O", 0.4853, 0.8549, 0.9063], ["O", 0.8633, 0.0809, 0.7363], ["Ga", 0.3866, 0.0674, 0.8147], ["O", 0.648, 0.3242, 0.9633], ["Ga", 0.6564, 0.0136, 0.7229], ["O", 0.355, 0.6672, 0.6355], ["O", 0.313, 0.6783, 0.79], ["Ga", 0.1881, 0.1594, 0.6668], ["Ga", 0.5271, 0.388, 0.8055], ["Ga", 0.7401, 0.7209, 0.8327], ["O", 0.5091, 0.0038, 0.7969], ["O", 0.9909, 0.4882, 0.6346], ["O", 0.0068, 0.5027, 0.9649], ["O", 0.6728, 0.9913, 0.6824], ["O", 0.4971, 0.4988, 0.9658], ["O", 0.7042, 0.523, 0.6851], ["Ga", 0.8405, 0.6892, 0.7079], ["Ga", 0.7599, 0.2, 0.8908], ["O", 0.1673, 0.8506, 0.9628], ["Ga", 0.8384, 0.2291, 0.7624], ["O", 0.4092, 0.8274, 0.8499], ["O", 0.6662, 0.0576, 0.8574], ["O", 0.3444, 0.8353, 0.6796], ["O", 0.1741, 0.3445, 0.635], ["Ga", 0.6644, 0.6518, 0.6591], ["N", 0.6671, 0.187, 0.74], ["N", 0.0626, 0.1895, 0.8455], ["O", 0.4891, 0.9922, 0.9636], ["O", 0.3235, 0.6735, 0.9639], ["O", 0.1627, 0.709, 0.7267], ["O", 0.679, 0.5444, 0.9155], ["O", 0.8848, 0.353, 0.8586], ["O", 0.0043, 0.0052, 0.6363], ["O", 0.3979, 0.4448, 0.8189], ["Ga", 0.0126, 0.8334, 0.6571], ["O", 0.7131, 0.6969, 0.7373], ["O", 0.3232, 0.1286, 0.8474], ["O", 0.2283, 0.8702, 0.8106], ["N", 0.6584, 0.8175, 0.9584], ["O", 0.3173, 0.1504, 0.9635], ["O", 0.9472, 0.8186, 0.8353], ["O", 0.3951, 0.5052, 0.7474], ["O", 0.6839, 0.3364, 0.6338], ["Ga", 0.6713, 0.0323, 0.818], ["Ga", 0.8182, 0.9997, 0.9434], ["Ga", 0.0063, 0.3369, 0.6569], ["Ga", 0.7793, 0.6176, 0.7652], ["Ga", 0.6796, 0.177, 0.657], ["Ga", 0.0114, 0.1781, 0.8873], ["O", 0.8232, 0.3466, 0.6814], ["N", 0.3941, 0.2078, 0.7857], ["Ga", 0.0072, 0.5602, 0.7462], ["Ga", 0.9822, 0.8106, 0.9446], ["O", 0.6733, 0.5849, 0.7991], ["Ga", 0.4054, 0.8501, 0.7667], ["Ga", 0.3517, 0.3385, 0.7227], ["O", 0.9954, 0.8452, 0.7314], ["O", 0.503, 0.0042, 0.6351], ["N", 0.5346, 0.8421, 0.7417], ["N", 0.5102, 0.6595, 0.6837], ["O", 0.8447, 0.1658, 0.9634], ["Ga", 0.2078, 0.1894, 0.777], ["N", 0.6274, 0.2747, 0.8906], ["Ga", 0.638, 0.8984, 0.8793], ["O", 0.9644, 0.6632, 0.7797], ["N", 0.1061, 0.3861, 0.9007], ["Ga", 0.0194, 0.32, 0.8217]]}, "definitions": "The barrier for holes is the channel's valence edge less the insulator's, and that for electrons is the insulator's conduction edge less the channel's. By our own rule, the glass's valence edge passes over one filled level for every 20 anions, which in oxides usually puts it 0.2 to 0.7 eV under the highest, and with nitrogen can put it further. Its conduction edge passes over up to as many empty levels that are spread over fewer than ten atoms.", "run_times": ["r²SCAN and HSE06 on the channel's crystal (8 atoms): 8 s on 16 vCPUs (Intel Xeon).", "melt, quench and vibrations of the glass with PET-MAD, 6 runs (129 atoms): 2,944 to 3,300 s each on 4 vCPUs (AMD EPYC).", "r²SCAN relaxation of the glass in the DFT code, 6 runs (129 atoms): 248 to 1,184 s each on 16 vCPUs (Intel Xeon).", "levels of the glass in the DFT code, once with HSE06 and twice with dielectric-dependent PBE0, 6 runs (129 atoms): 490 to 1,210 s each on 16 vCPUs (AMD EPYC, Intel Xeon).", "melt and quench of the insulator on the channel with PET-MAD, 10 runs (303 atoms): 1,044 to 2,147 s each on 16 vCPUs (AMD EPYC).", "r²SCAN relaxation of the stack in the DFT code, 10 runs (399 atoms): 216 to 595 s each on 16 vCPUs (Intel Xeon)."]}